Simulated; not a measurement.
{"material": "amorphous Zr₆₅Al₃₅ oxynitride with 40% N", "family": "amorphous high-κ oxides", "design": {"base": "Zr", "second": "Al", "second_percent": 35, "third": null, "third_percent": 0, "fourth": null, "fourth_percent": 0, "nitrogen": 40}, "nominal_atomic_percent": {"Al": 13.88, "N": 24.13, "O": 36.2, "Zr": 25.79}, "method": "One cell of this glass, which learned potentials quenched from the melt and DFT then relaxed. One cell's values scatter about the glass's. Springs kept the hot anions from pairing. So fast a quench leaves more disorder than a real glass has, and the composition may really crystallise or unmix. VASP then calculated the cells in r²SCAN+rVV10 at one k-point, without spin. A cell counts as relaxed if no force is over 0.15 eV/Å. A learned potential proposes how the ions follow a strain or a field, and directions in which it slides are pinned. That can leave one cell's modulus a fifth too high. The moduli are Voigt's averages, an upper bound. Neighbours are counted within 1.32 times the cation's usual distance to its three nearest anions, and their means are over the cations. The mean bond length averages each kind of bond's median. The formation energy is from the elements' crystals and molecules, whose runs had their own cutoff and k-meshes, with no correction. The electrons' responses are plain r²SCAN's. The spectrum is of independent electrons on a finer mesh, with the empty bands raised by HSE06's shift. Tauc's line is fitted where α is 30,000 to 200,000 per cm, and no gap is given where it ends well below the cells' lowest transitions. The index is at 633 nm, from ε∞ in a finite field, with that spectrum's dispersion.", "check_against_measurements": {"summary": "Against measurements on dense films and bulk glasses of oxides and oxynitrides, this method's mean error, and its root-mean-square error in a change, were: density 1% low and 5% (45 cases); Young's modulus 18% low and 21% (29 cases); index 1% high and 3% (34 cases); dielectric constant κ 3% low and 37% (76 cases); Tauc gap 13% low and 23% (31 cases, and 1 with no value). Over amorphous materials of all sorts, they were 1% high and 2% for 50 bond lengths, and 1% high and 13% for 53 coordination numbers. No formation energy or thermal conductivity was compared.", "properties": {"density": {"bar": "met", "least_change_taken_as_resolved": "12%"}, "Young's modulus": {"bar": "missed, with an error in a change of 21% (23% among films), against a bar of 11% and 64% for predicting no change", "least_change_taken_as_resolved": "26%"}, "refractive index": {"bar": "missed, with an error in a change of 4.1% among films, against a bar of 3.5% and 19% for predicting no change", "least_change_taken_as_resolved": "7%"}, "dielectric constant κ": {"bar": "missed, with an error in a change of 37% (45% among films), against a bar of 15% and 90% for predicting no change", "least_change_taken_as_resolved": "57%"}, "Tauc gap": {"bar": "missed, with an error in a change of 23%, against a bar of 9% and 39% for predicting no change", "least_change_taken_as_resolved": "26%"}, "mean bond length": {"bar": "missed, with an error in a change of 2.7% among films, against a bar of 2% and 22% for predicting no change", "least_change_taken_as_resolved": "4%"}, "mean coordination number": {"bar": "missed, with an error in a change of 13% (15% among films), against a bar of 10% and 69% for predicting no change", "least_change_taken_as_resolved": "17%"}}}, "known_limit": "In the comparison with measurements, five of nine films with much La or Zr had a calculated κ of 1.6 to 1.8 times the measured one, though two of LaLuO₃ had a third too little. So a rise in κ that comes from adding either may not be real.", "atoms_in_the_cell": {"Al": 14, "N": 24, "O": 37, "Zr": 26}, "density_g_per_cm3": 4.813, "youngs_modulus_gpa": 141.218, "mean_coordination": 5.225, "mean_bond_length_angstrom": 2.064, "formation_energy_ev_per_atom": -2.67, "static_dielectric_constant": 20.428, "refractive_index": 2.317, "tauc_gap_ev": 3.489, "bulk_modulus_gpa": 113.647, "shear_modulus_gpa": 54.613, "electronic_dielectric_constant": 5.077, "hse06_gap_between_levels_at_gamma_ev": 3.711, "failures": [], "structure_from_the_learned_potential": {"cubic_cell_side_angstrom": 10.828, "positions_angstrom": {"Al": [[10.505, 4.503, 5.559], [8.386, 0.989, 1.895], [6.334, 6.728, 8.779], [2.498, 3.983, 2.728], [5.358, 9.483, 8.178], [8.145, 0.085, 7.981], [5.14, 5.049, 3.57], [4.086, 2.35, 4.499], [2.171, 9.752, 2.811], [5.058, 4.963, 7.533], [9.847, 2.642, 7.589], [3.415, 7.126, 9.393], [3.261, 1.38, 1.55], [10.772, 10.612, 6.986]], "N": [[1.492, 9.841, 7.632], [7.072, 0.774, 3.165], [3.704, 4.068, 4.072], [8.436, 2.917, 1.93], [2.376, 4.106, 9.35], [3.289, 1.407, 5.965], [1.918, 8.019, 5.207], [1.444, 9.107, 10.427], [3.289, 6.768, 0.424], [1.983, 6.959, 8.155], [1.252, 4.525, 6.552], [9.754, 3.265, 4.403], [0.169, 1.596, 6.554], [5.476, 6.891, 3.693], [0.741, 8.625, 2.415], [4.953, 5.148, 1.703], [0.249, 6.354, 10.451], [6.829, 10.282, 9.08], [9.943, 6.211, 5.001], [10.616, 3.348, 9.077], [6.996, 4.594, 3.554], [4.783, 5.847, 9.148], [2.831, 3.093, 1.111], [4.316, 0.452, 0.372]], "O": [[6.829, 5.417, 7.601], [10.71, 3.566, 0.777], [6.164, 9.464, 4.283], [9.625, 9.929, 8.134], [6.192, 8.009, 7.594], [1.83, 0.262, 1.601], [8.786, 8.487, 3.591], [4.078, 1.187, 3.111], [4.133, 8.754, 9.264], [8.878, 10.172, 1.397], [9.567, 0.709, 3.442], [8.719, 1.673, 8.517], [6.22, 2.37, 8.333], [4.212, 3.465, 7.22], [5.692, 3.266, 0.023], [2.109, 1.374, 9.05], [7.456, 7.224, 5.491], [7.154, 6.573, 1.495], [1.378, 5.369, 2.469], [7.594, 1.091, 0.211], [7.516, 0.277, 6.312], [10.126, 9.815, 5.466], [9.786, 6.767, 8.179], [9.237, 4.154, 6.816], [4.52, 0.33, 8.415], [9.624, 8.578, 10.534], [4.568, 9.504, 6.458], [6.175, 9.088, 1.243], [9.465, 5.984, 2.066], [10.505, 1.109, 0.075], [4.423, 6.171, 6.314], [1.678, 10.663, 4.266], [5.833, 2.367, 5.061], [8.245, 4.639, 10.496], [3.794, 9.082, 2.626], [7.413, 7.433, 9.94], [1.207, 2.862, 3.299]], "Zr": [[5.545, 7.867, 5.536], [2.256, 2.7, 7.336], [1.416, 6.989, 1.155], [6.903, 4.396, 1.311], [1.344, 2.645, 10.467], [0.035, 10.04, 0.849], [4.011, 4.555, 10.765], [2.649, 9.981, 6.005], [0.292, 1.484, 4.431], [7.868, 6.633, 3.495], [8.598, 6.106, 6.77], [0.756, 5.189, 8.757], [5.324, 1.556, 6.843], [5.03, 7.282, 1.722], [0.356, 8.368, 8.858], [10.814, 8.147, 4.375], [2.387, 6.322, 6.223], [2.943, 10.436, 9.73], [9.14, 2.646, 10.443], [7.739, 2.744, 3.989], [5.435, 10.462, 2.598], [8.105, 10.23, 4.477], [7.679, 9.395, 10.715], [5.83, 1.302, 10.0], [9.066, 6.471, 0.053], [10.327, 4.179, 2.588]]}}, "structure_relaxed_by_dft": {"cubic_cell_side_angstrom": 10.826, "positions_angstrom": {"Al": [[10.498, 4.512, 5.55], [8.391, 0.978, 1.891], [6.333, 6.73, 8.781], [2.496, 3.997, 2.732], [5.353, 9.49, 8.165], [8.134, 0.091, 7.975], [5.139, 5.058, 3.57], [4.081, 2.36, 4.502], [2.173, 9.75, 2.817], [5.062, 4.947, 7.539], [9.845, 2.645, 7.577], [3.421, 7.124, 9.386], [3.258, 1.384, 1.561], [10.767, 10.612, 6.982]], "N": [[1.482, 9.823, 7.628], [7.066, 0.776, 3.167], [3.705, 4.078, 4.073], [8.443, 2.905, 1.91], [2.37, 4.107, 9.364], [3.276, 1.412, 5.965], [1.928, 7.997, 5.213], [1.442, 9.091, 10.435], [3.3, 6.771, 0.415], [1.999, 6.944, 8.154], [1.239, 4.507, 6.553], [9.753, 3.258, 4.395], [0.168, 1.591, 6.547], [5.462, 6.891, 3.696], [0.738, 8.625, 2.429], [4.967, 5.165, 1.697], [0.243, 6.364, 10.447], [6.813, 10.29, 9.065], [9.914, 6.212, 4.986], [10.63, 3.333, 9.061], [6.984, 4.583, 3.547], [4.781, 5.843, 9.146], [2.84, 3.102, 1.115], [4.322, 0.453, 0.385]], "O": [[6.83, 5.412, 7.608], [10.717, 3.57, 0.754], [6.176, 9.458, 4.269], [9.618, 9.938, 8.134], [6.182, 8.008, 7.594], [1.835, 0.257, 1.599], [8.792, 8.477, 3.596], [4.074, 1.189, 3.122], [4.127, 8.759, 9.252], [8.863, 10.145, 1.418], [9.578, 0.689, 3.423], [8.712, 1.681, 8.505], [6.212, 2.402, 8.34], [4.195, 3.461, 7.226], [5.709, 3.253, 0.049], [2.112, 1.362, 9.059], [7.446, 7.215, 5.49], [7.164, 6.591, 1.493], [1.387, 5.383, 2.455], [7.603, 1.052, 0.204], [7.514, 0.275, 6.305], [10.118, 9.802, 5.476], [9.809, 6.779, 8.153], [9.234, 4.154, 6.808], [4.518, 0.34, 8.421], [9.627, 8.591, 10.529], [4.572, 9.519, 6.45], [6.163, 9.093, 1.222], [9.446, 5.956, 2.082], [10.474, 1.101, 0.101], [4.434, 6.161, 6.318], [1.679, 10.658, 4.269], [5.833, 2.373, 5.065], [8.251, 4.648, 10.499], [3.79, 9.077, 2.64], [7.425, 7.442, 9.924], [1.212, 2.861, 3.288]], "Zr": [[5.539, 7.865, 5.531], [2.231, 2.674, 7.338], [1.431, 7.006, 1.137], [6.916, 4.405, 1.313], [1.359, 2.655, 10.471], [0.021, 10.03, 0.873], [4.02, 4.557, 10.774], [2.641, 9.966, 6.006], [0.284, 1.49, 4.42], [7.887, 6.635, 3.5], [8.586, 6.108, 6.774], [0.753, 5.194, 8.759], [5.313, 1.575, 6.851], [5.036, 7.299, 1.722], [0.341, 8.379, 8.852], [10.813, 8.139, 4.387], [2.403, 6.288, 6.228], [2.953, 10.424, 9.761], [9.144, 2.635, 10.428], [7.727, 2.746, 3.985], [5.43, 10.472, 2.592], [8.103, 10.222, 4.48], [7.677, 9.409, 10.706], [5.835, 1.312, 9.995], [9.052, 6.478, 0.065], [10.34, 4.161, 2.571]]}}, "run_times": ["melt and quench on the learned potential PET-MAD-S 1.6 (with VASP's single points, to correct its pressure), 6 runs (96 to 101 atoms): 6,327 to 14,544 s each on 4 vCPUs (AMD EPYC).", "r²SCAN+rVV10 relaxation in VASP, 6 runs (96 to 101 atoms): 320 to 496 s each on 16 vCPUs (AMD EPYC, Intel Xeon).", "r²SCAN response to a field in VASP, 4 runs (98 to 101 atoms): 1,684 to 3,033 s each on 16 vCPUs (AMD EPYC).", "r²SCAN+rVV10 force constants in VASP, 4 runs (98 to 101 atoms): 504 to 937 s each on 16 vCPUs (AMD EPYC).", "r²SCAN+rVV10 elastic constants in VASP, 6 runs (96 to 101 atoms): 795 to 1,152 s each on 16 vCPUs (AMD EPYC).", "HSE06 levels in VASP, 4 runs (98 to 101 atoms): 266 to 439 s each on 16 vCPUs (AMD EPYC).", "r²SCAN optical spectrum in VASP, 4 runs (98 to 101 atoms): 682 to 1,261 s each on 16 vCPUs (AMD EPYC)."]}